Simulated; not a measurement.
{"formula": "Na4BaPd3F12", "space_group": "Im-3", "property": "orbital make-up of the electronic states", "method": {"name": "r²SCAN, with Löwdin's projections of the states", "program": "our DFT code", "known_error": "In our tests on 61 crystals, our DFT code and VASP agreed within 0.05 eV on a centre and 1 point on a share nine times in ten, but another choice of orbitals often changes a share by 10 to 60% of itself, and typically moves a centre by 0.1 eV, or by 0.3 for an early metal's d and 0.7 for a metal's p."}, "notes": ["Our DFT code projects the states on free atoms' orbitals, made orthogonal by Löwdin's method, and our own script averages over energy, so counts and shares are approximate.", "A shell's centre is the mean energy of the middle 80% of its filled states, over all its element's atoms, and its marks are the means around their 10% and 90% points. Its count includes its share of the bonds, so a formally empty shell has one too.", "What a shell has below the lowest energy that is counted, as in the 2s bands of N, O and F, is left out, so its count can be short.", "Energies are from the valence-band top, and states are counted down to −12 eV, or −17 for Ba 5p. A shell may have gaps between its marks, so its centre is a mean and needn't be a level. Weight in a distant band can pull a mark far out, and the centre too.", "The shares of the highest filled and the lowest empty state are means over any states that are degenerate with them. Those within 0.3 eV can differ, since a flatter band nearby can outweigh that state.", "The rest of the states lies in shells that aren't named, such as most elements' outer s, or in no orbital, as between the atoms. Most metals' empty p shells aren't projected on, so their neighbours' counts and shares take in part of that weight.", "The empty d shell of Ba is projected on for the shares, and not for the counts.", "The d shell of Ba is wide enough to take in part of the neighbours' states, so its weight in the filled states can be too high.", "These states are calculated without spin–orbit coupling, which would split Ba 5p.", "The remaining notes are on the crystal's structure and ground state.", "In our tests on compounds of Rh, Ir, Pd, Pt or Au with oxygen or a halogen, the gap in r²SCAN was typically 30 to 50% narrower than HSE06's, which may itself be too wide."], "structure": {"cell": {"a": 8.165}, "sites": [["Na", "8c", 0.25, 0.25, 0.25], ["Ba", "2a", 0, 0, 0], ["Pd", "6b", 0, 0.5, 0.5], ["F", "24g", 0, 0.1582, 0.3137]], "relaxed_in": "r²SCAN", "starting_structure": "a calculated one from the Alexandria database"}, "values": {"filled_shells": {"Ba 5p": {"electrons_per_atom": 5.9, "centre_eV": -11.49, "lower_mark_eV": -11.5, "upper_mark_eV": -10.9}, "Pd 4d": {"electrons_per_atom": 8.4, "centre_eV": -1.22, "lower_mark_eV": -5.3, "upper_mark_eV": -0.1}, "F 2p": {"electrons_per_atom": 5.7, "centre_eV": -4.11, "lower_mark_eV": -5.6, "upper_mark_eV": -2.5}}, "shares_within_0.3_eV_of_the_valence_band_top_percent": {"Pd 4d": 79, "F 2p": 12, "the rest": 9}, "shares_within_0.3_eV_of_the_conduction_band_bottom_percent": {"Pd 4d": 63, "F 2p": 31, "Ba 5d": 1, "the rest": 5}, "shares_of_the_highest_filled_state_percent": {"Pd 4d": 71, "F 2p": 17, "the rest": 11}, "shares_of_the_lowest_empty_state_percent": {"Pd 4d": 63, "F 2p": 30, "Ba 5d": 2, "the rest": 5}}, "ground_state": {"method": "r²SCAN", "program": "our DFT code", "energy_above_hull_meV_per_atom": 12, "magnetic_order": "none"}, "notes_on_the_results": {"notes": ["The highest energy at which Ba 5p holds most of the states is −11.42 eV, and the next band begins 5.45 eV above that."]}, "run_times": {"this_property": ["Our DFT code, r²SCAN single point with density of states, 2 runs (20 atoms, 5×5×5 k-mesh, 10×10×10 k-mesh for the density of states): 25 to 49 s each on 16 vCPUs (Intel Xeon).", "Of these, the runs added for the analysis of the shells (methods run: r²SCAN) used 13 vCPU-minutes.", "Of these, the runs added for the analysis of the band edges (methods run: r²SCAN) used 6.7 vCPU-minutes.", "A calculation may also rest on runs that weren't added for it."]}}